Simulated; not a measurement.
{"formula": "AcBr3", "space_group": "P6_3/m", "property": "phonon spectrum", "method": {"name": "harmonic phonons by finite displacements in r²SCAN+rVV10", "program": "The DFT code for the forces and phonopy 4.13 for the interpolation, with our own scripts for the force constants and sums", "known_error": "In our tests of r²SCAN on insulators without moments, the highest optical frequency at Γ, without any longitudinal shift, was typically 1.3% from the measured one (91 crystals) and the entropy at 298 K 1.2% (62), with nine in ten within about 6 and 4%, but one soft polar mode was 30% too low."}, "notes": ["The force constants are from frozen waves at 6 distinct wavevectors, on a superlattice that is at least 16 Å across.", "The LO–TO splitting is from Born charges and ε∞ found by perturbation theory with r²SCAN.", "The optical frequencies at Γ are without the shift of the longitudinal modes.", "The sums over the modes are given whether or not the crystal survives to each temperature, and leave out anharmonicity and thermal expansion.", "An instability between the calculated wavevectors could be missed, as could a weak one to a uniform strain.", "The Debye temperature is that of a Debye spectrum with the same mean frequency, and can lie far from the usual one, which rests on the sound waves.", "The dispersion's lines are in the reciprocal axes of the conventional cell, and run from Γ up to the wave that doubles the primitive cell. A point with * is interpolated, which is least sure for the lowest branches, and can make a real mode imaginary. At ζ = 0 the longitudinal modes have their shift for that direction.", "The vibrations are calculated without spin–orbit coupling, which can shift them with such heavy atoms.", "The remaining notes are on the crystal's structure and ground state.", "The gap of a halide in r²SCAN+rVV10 is typically 25 to 35% too narrow, by our tests.", "With spin–orbit coupling a gap in r²SCAN+rVV10 is usually too narrow, so it needn't be nearer the real one than the gap without."], "caution": "The crystal's structure or ground state is in some doubt; see the notes after the results.", "structure": {"cell": {"a": 8.08, "c": 4.707}, "sites": [["Ac", "2c", "1/3", "2/3", 0.25], ["Br", "6h", 0.3826, 0.0857, 0.25]], "relaxed_in": "r²SCAN+rVV10", "starting_structure": "a measured one from the Crystallography Open Database"}, "values": {"has_imaginary_modes": false, "highest_frequency_cm-1": 164, "optical_frequencies_at_gamma_cm-1": [59, 68, 68, 76, 105, 105, 105, 108, 110, 110, 112, 112, 115, 115, 121, 121, 126, 132, 132, 135, 155], "highest_longitudinal_frequency_at_gamma_cm-1": 164, "frequencies_at_zone_boundary_cm-1": {"M": [22, 38, 50, 55, 56, 60, 86, 88, 96, 97, 102, 105, 105, 114, 118, 123, 126, 126, 129, 132, 134, 137, 155, 160], "L": [48, 48, 56, 56, 74, 74, 84, 84, 86, 86, 97, 97, 112, 112, 119, 119, 123, 123, 131, 131, 137, 137, 148, 148], "A": [57, 57, 57, 57, 77, 77, 86, 86, 86, 86, 102, 102, 102, 102, 113, 113, 114, 114, 138, 138, 138, 138, 149, 149]}, "dispersion_cm-1": {"(ζ, 0, 0)": {"ζ = 0": [0, 0, 0, 59, 68, 68, 76, 105, 105, 105, 108, 110, 112, 112, 115, 115, 117, 121, 126, 131, 131, 135, 155, 161], "ζ = 1/8*": [8, 12, 16, 59, 66, 67, 78, 103, 103, 105, 105, 108, 111, 114, 115, 116, 120, 122, 127, 132, 133, 135, 156, 161], "ζ = 1/4*": [16, 23, 32, 56, 62, 66, 82, 99, 99, 100, 105, 105, 107, 116, 116, 119, 122, 125, 127, 133, 134, 135, 156, 160], "ζ = 3/8*": [20, 33, 45, 53, 60, 62, 84, 92, 97, 98, 102, 105, 105, 115, 118, 123, 124, 127, 130, 131, 135, 137, 156, 160], "ζ = 1/2": [22, 38, 50, 55, 56, 60, 86, 88, 96, 97, 102, 105, 105, 114, 118, 123, 126, 126, 129, 132, 134, 137, 155, 160]}, "(ζ, ζ, 0)": {"ζ = 0": [0, 0, 0, 59, 68, 68, 76, 105, 105, 105, 108, 110, 112, 112, 115, 115, 117, 121, 126, 131, 131, 135, 155, 161], "ζ = 1/6*": [21, 26, 34, 55, 62, 64, 82, 98, 98, 101, 103, 104, 106, 116, 118, 120, 122, 125, 127, 133, 133, 138, 157, 158], "ζ = 1/4*": [31, 37, 43, 51, 57, 64, 86, 93, 94, 97, 100, 103, 104, 116, 120, 121, 124, 127, 128, 130, 137, 143, 155, 156], "ζ = 1/3*": [40, 45, 45, 47, 47, 66, 91, 91, 93, 93, 101, 101, 104, 117, 117, 122, 127, 127, 128, 128, 140, 147, 154, 154], "ζ = 1/2": [22, 38, 50, 55, 56, 60, 86, 88, 96, 97, 102, 105, 105, 114, 118, 123, 126, 126, 129, 132, 134, 137, 155, 160]}, "(0, 0, ζ)": {"ζ = 0": [0, 0, 0, 59, 68, 68, 76, 105, 105, 108, 110, 110, 112, 112, 115, 115, 121, 121, 126, 131, 131, 135, 155, 164], "ζ = 1/8*": [18, 18, 28, 61, 68, 68, 82, 101, 101, 102, 102, 108, 114, 114, 115, 115, 124, 125, 125, 133, 133, 133, 155, 162], "ζ = 1/4": [34, 34, 53, 66, 67, 67, 93, 93, 94, 94, 95, 108, 109, 109, 112, 112, 120, 127, 132, 132, 135, 135, 152, 159], "ζ = 3/8*": [47, 47, 64, 64, 71, 73, 87, 87, 88, 88, 104, 104, 106, 106, 108, 110, 115, 120, 136, 136, 138, 138, 149, 154], "ζ = 1/2": [57, 57, 57, 57, 77, 77, 86, 86, 86, 86, 102, 102, 102, 102, 113, 113, 114, 114, 138, 138, 138, 138, 149, 149]}}, "density_of_states": {"bin_width_cm-1": 10, "percent_of_modes": [0, 0, 2, 3, 4, 7, 6, 3, 8, 10, 12, 12, 11, 12, 4, 6, 0]}, "mean_frequency_cm-1": 101, "mean_frequency_by_element_cm-1": {"Ac": 81, "Br": 107}, "debye_temperature_of_the_mean_frequency_K": 194, "widest_gap_cm-1": 0, "zero_point_energy_meV_per_atom": 18.8, "vibrational_free_energy_meV_per_atom": {"50 K": 17, "100 K": 10, "200 K": -19, "298 K": -60, "600 K": -231, "1000 K": -518}, "vibrational_entropy_J_per_K_mol_atoms": {"50 K": 7.7, "100 K": 19.8, "200 K": 35.4, "298 K": 45.0, "600 K": 62.3, "1000 K": 75.0}, "isochoric_heat_capacity_J_per_K_mol_atoms": {"50 K": 13.1, "100 K": 20.7, "200 K": 23.8, "298 K": 24.4, "600 K": 24.8, "1000 K": 24.9}, "isochoric_specific_heat_at_298_K_J_per_g_K": 0.209, "mean_on_site_force_constant_N_per_m": {"Ac": 107, "Br": 59}, "rms_displacement_along_one_axis_at_298_K_Å": {"Ac": 0.105, "Br": 0.118}, "rms_displacement_along_one_axis_at_0_K_Å": {"Ac": 0.034, "Br": 0.047}, "rms_displacement_by_axis_at_298_K_Å": {"Ac": {"c": 0.095, "perpendicular to c": 0.109}, "Br": {"c": 0.115, "perpendicular to c": 0.12}}}, "ground_state": {"method": "r²SCAN+rVV10", "program": "dft", "energy_above_hull_meV_per_atom": 0, "magnetic_order": "none"}, "notes_on_the_results": {"notes": ["The zone's boundary is listed only where a wave doubles the cell. The softest mode there has 52% of its kinetic energy on Ac and 48% on Br, and moves the atoms mostly perpendicular to c.", "The spectrum has no gap wider than 6 cm⁻¹.", "The remaining notes are on the crystal's structure and ground state.", "Only estimates put some other structures of this formula higher, so one may still be lower. They rest partly on a stored DFT result in the DFT code's r²SCAN+D4, shifted by a fit to the scale of the DFT code's r²SCAN+rVV10, and partly on a structure that a learned potential relaxed, and DFT didn't."]}, "run_times": {"this_property": ["r²SCAN+rVV10 single point, 7 runs (8 atoms, 96 k-points): 40 s to 4.0 min each on 4 vCPUs (AMD EPYC), summing to 22 min.", "r²SCAN+rVV10 single point, 24 runs: from 1.7 min (16 atoms, 48 k-points) to 5.7 min (32 atoms, 24 k-points) on 16 vCPUs (AMD EPYC), summing to 73 min.", "r²SCAN DFPT permittivity and Born charges with their ground state (8 atoms, 45 k-points, 96-point k-mesh for the field's response in a reduced basis, 640-point k-mesh for the sum of the electric susceptibility): 3.0 min on 4 vCPUs (AMD EPYC).", "phonopy, phonon spectrum and thermal properties from given force constants (8 atoms): 2 s on 4 vCPUs (Intel Xeon).", "phonopy, phonon density of states from given force constants (8 atoms): 1 s on 4 vCPUs (Intel Xeon).", "phonopy, phonon dispersion from given force constants (8 atoms): 1 s on 4 vCPUs (Intel Xeon).", "Together these used 21 vCPU-hours."]}}